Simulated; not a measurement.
{"formula": "LaPd2Ge2", "space_group": "I4/mmm", "property": "surface energy and work function", "of": {"face": "(0 0 1)", "terminations": ["La, with Ge at 1.26 Å beneath it as cut", "Ge, with 2 Pd at 1.27 Å beneath it as cut"]}, "method": {"name": "r²SCAN on a slab", "program": "dft", "known_error": "In our r²SCAN tests, work functions were 0.2 eV too low on average and up to 0.7 (37 faces of 16 crystals), and five elements' mean surface energies within 21% of measurement; compounds' are untested."}, "notes": ["The surface stress is rough: in our test on one face of a metal, it went from 0.8 to 1.9 N/m with the mesh and the thickness.", "The cut breaks 20.8 La–Ge (3.35 Å), 20.8 La–Pd (3.35 Å) and 5.2 Ge–Ge (2.51 Å) bonds per nm², for the two new faces together.", "The slab's two sides differ, so its energy and stress are their means, and any pair of numbers is in the order of the terminations.", "The slab is bare and stoichiometric. A learned potential (PET-OMat) chose its cut and starting positions, from which r²SCAN relaxed it, with its middle held. A reconstruction may have been missed, and no other thickness was tried."], "caution": "The crystal's structure or ground state is in some doubt; see the notes after the results.", "values": {"mean_surface_energy_J_per_m2": 1.27, "work_function_eV": [2.26, 4.58], "mean_tensile_surface_stress_averaged_over_directions_N_per_m": 0.3, "outer_atoms_move_out_from_slab_middle_A": [{"La": -0.34}, {"Ge": -0.18}]}, "structure": {"cell": {"a": 4.387, "c": 10.113}, "sites": [["La", "2a", 0, 0, 0], ["Pd", "4d", 0, 0.5, 0.25], ["Ge", "4e", 0, 0, 0.3758]], "relaxed_in": "r²SCAN", "starting_structure": "a calculated one from the Materials Project", "slab": {"atoms": 15, "thickness_A": 15.2, "surface_cell": {"a": 4.39, "b": 4.39, "gamma": 90.0}}}, "ground_state": {"method": "r²SCAN", "program": "dft", "energy_above_hull_meV_per_atom": 0, "magnetic_order": "none"}, "notes_on_the_results": {"notes": ["Another cut of this face gives 1.3 J/m².", "The remaining notes are on the crystal's structure and ground state.", "Learned potentials relaxed some other structures of this formula and put them higher, and DFT didn't calculate them, so one may still be lower."]}, "run_times": {"this_property": ["The learned potential PET-OMat, first guess at the structure, which DFT may not use (5 atoms): 9 s on 4 vCPUs (AMD EPYC).", "The learned potential PET-OMat, screening and relaxations of candidate slabs, 3 runs (at most 112 atoms): from 27 s (1 face) to 2.5 min (13 faces) on 16 vCPUs, summing to 3.5 min.", "r²SCAN relaxation in a fixed cell, 5 runs (cell with vacuum): from 21 s (15 atoms, 81 k-points, 5 steps) to 88 s (40 atoms, 36 k-points, 5 steps) on 16 vCPUs (AMD EPYC), summing to 5.0 min.", "r²SCAN single point, 6 runs: from 21 s (10 atoms, 1,183 k-points) to 69 s (30 atoms, 91 k-points, cell with vacuum) on 16 vCPUs (AMD EPYC), summing to 4.6 min.", "r²SCAN single point, 4 runs: from 19 s (5 atoms, 13×13×13 k-mesh) to 70 s (5 atoms, 2,275 k-points) on 4 vCPUs (AMD EPYC), summing to 3.3 min.", "Together these used 3.7 vCPU-hours.", "These runs were for 5 cuts of its faces together."]}}